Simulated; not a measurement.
{"formula": "VOCl", "space_group": "Pmmn", "property": "relaxed structure and ground state", "method": {"name": "r²SCAN0", "program": "dft", "in_general": "The crystal is relaxed with density functional theory in a plane-wave PAW code, using r²SCAN0, a hybrid of r²SCAN with a quarter of exact exchange, with spin. DFT starts from a learned potential's guess (PET-MAD or PET-OMat) where that lies near the starting structure, and from the starting structure too where the guess goes far. A few collinear magnetic orders are tried wherever a moment survives, and the relaxation keeps the starting symmetry unless such an order lowers it. All this is at 0 K, for perfectly ordered crystals, without zero-point energy, spin–orbit coupling, a Hubbard U or long-range dispersion forces. Here r²SCAN relaxes each crystal first and searches its magnetic orders. r²SCAN0 then relaxes it again on a coarser k-mesh, and its energy is corrected to the usual mesh by the change that r²SCAN shows between the two. In HSE06, where we tested it, that leaves an error of about 2 meV per atom in an insulator, and up to 20 in a metal. Where both functionals give a crystal no moments and a gap of over 0.15 eV, and r²SCAN shows that the coarser mesh displaces its structure, that is corrected in the same way."}, "structure": {"origin_choice": 2, "cell": {"a": 3.306, "b": 3.744, "c": 8.238}, "sites": [["V", "2a", 0.25, 0.25, 0.1108], ["O", "2b", 0.25, 0.75, 0.0426], ["Cl", "2b", 0.25, 0.75, 0.6829]], "relaxed_in": "r²SCAN0", "starting_structure": "a measured one from the Crystallography Open Database", "before_relaxation": {"space_group": "Pmmn", "origin_choice": 2, "cell": {"a": 3.3, "b": 3.78, "c": 7.91}, "sites": [["V", "2a", 0.25, 0.25, 0.1148], ["O", "2b", 0.25, 0.75, 0.0458], ["Cl", "2b", 0.25, 0.75, 0.6721]]}}, "values": {"volume_Å3_per_atom": 17.0, "density_g_per_cm3": 3.33, "formation_energy_eV_per_atom": -2.655, "band_gap_eV": 4.37, "least_direct_gap_eV": 4.46, "magnetic_order": "antiferromagnetic", "net_spin_moment_μB_per_formula_unit": 0.0, "largest_atomic_spin_moment_μB": 1.54}, "measured": ["Measured at an unlisted temperature: a = 3.300 Å, b = 3.780 Å and c = 7.910 Å (Haase and Brauer, Acta Crystallographica B 31, 2521, 1975; COD 2106692). The relaxed volume is 3.3% larger. In the measured cell, the relaxed fractional coordinates put every atom within 0.09 Å of its measured place."], "notes_on_the_results": {"notes": ["Relaxed VOCl: space group Pmmn, 6 atoms in the primitive cell, 17.00 Å³ per atom, 3.33 g/cm³", "Neighbours: V has 4 O (2 at 1.95 and 2 at 2.08 Å) and 2 Cl at 2.37 Å. O has 4 V (2 at 1.95 and 2 at 2.08 Å). Cl has 2 V at 2.37 Å (88° apart). The shortest V–V distance is 3.09 Å.", "The strongest bonds, judged by their lengths, form layers, and the shortest contact between those is Cl–Cl at 3.91 Å.", "DFT ends in this structure both from the starting structure and from a learned potential's guess.", "Formation energy: −2.655 eV per atom, from bcc V (space group Im-3m, ferromagnetic in the lowest state that our search found in r²SCAN0, unlike the real metal), O₂ molecules and Cl₂ molecules.", "Magnetism: antiferromagnetic, with no net moment. Spins are opposed in half of the V–V pairs at 3.09 Å and in all at 3.31 Å. The spins form alternating (110) layers, 2.5 Å apart. The pairs that O bridges at over 140° are V–O–V at 3.74 Å (147°), all opposed. The moments within atomic spheres, whose radii are about 0.4 of each atom's shortest bond and so grow with it, are V ±1.54 μB. r²SCAN searched the magnetic orders from nine collinear starts, and its best with opposed spins was then relaxed in r²SCAN0, as were parallel spins. In r²SCAN0 it lies 12.1 meV per V below them. In r²SCAN itself, the best order with opposed spins lies 17.2 meV per V below parallel spins.", "This order strains the crystal by up to 0.2%, which is averaged out in the structure above.", "r²SCAN had relaxed the crystal to 16.99 Å³ per atom.", "Band gap (r²SCAN0): 4.37 eV, indirect. The least direct gap is 4.46 eV. That is in the zone of the magnetic cell, which is twice as large as the crystal's primitive cell and folds its bands. On this structure r²SCAN's gap is 0.88 eV, and its least direct gap is 0.94 eV."]}, "run_times": {"this_calculation": ["r²SCAN single point, 18 runs: from 4 s (6 atoms, 120 k-points, light settings) to 23 s (6 atoms, 80 k-points, spin-polarised) on 4 vCPUs, summing to 2.7 min.", "r²SCAN single point, 2 runs (spin-polarised): 5 s (12 atoms, 192 k-points) and 6 s (24 atoms, 32 k-points, light settings) on 16 vCPUs.", "r²SCAN relaxation, 4 runs (spin-polarised): from 4 s (6 atoms, 384 k-points, 2 steps) to 15 s (12 atoms, 96 k-points, 8 steps) on 16 vCPUs, summing to 40 s.", "r²SCAN relaxation, 2 runs (6 atoms, spin-polarised): 7 s (192 k-points, 2 steps) and 8 s (100 k-points, 5 steps) on 4 vCPUs (AMD EPYC).", "r²SCAN0 single point, 3 runs (spin-polarised): from 13 s (12 atoms, 40 k-points) to 29 s (12 atoms, 48 k-points) on 16 vCPUs (AMD EPYC), summing to 64 s.", "PBEsol+U single point, 4 runs (spin-polarised): from 7 s to 11 s (both of those: 12 atoms, 12 k-points) on 4 vCPUs (Intel Xeon), summing to 35 s.", "PBEsol+U search for the lowest filling of the orbitals, 2 runs (spin-polarised, light settings): 16 s (6 atoms, 24 k-points) and 36 s (12 atoms, 12 k-points) on 4 vCPUs (Intel Xeon).", "r²SCAN0 single point, 2 runs (spin-polarised): 75 s (6 atoms, 96 k-points) and 2.2 min (12 atoms, 48 k-points) on 16 vCPUs.", "r²SCAN0 relaxation, 2 runs (spin-polarised, 6 steps): 44 s (6 atoms, 96 k-points) and 81 s (12 atoms, 48 k-points) on 16 vCPUs (AMD EPYC).", "r²SCAN single point with band energies, 3 runs (12 atoms, 192 k-points, spin-polarised): from 6 s (bands at 36 k-points) to 16 s (bands at 208 k-points) on 16 vCPUs (AMD EPYC), summing to 28 s.", "r²SCAN0 single point with band energies (12 atoms, 40 k-points, bands at 5 k-points, spin-polarised): 25 s on 16 vCPUs (AMD EPYC).", "Together these used 2.5 vCPU-hours."]}}